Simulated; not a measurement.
{"formula": "Eu2Sc2Ge2O", "space_group": "I4/mmm", "property": "magnetic ground state among collinear orders", "method": {"name": "r²SCAN", "program": "dft", "known_error": "On compounds whose moments are Eu's in our tests, it told rightly whether a magnet has a net moment or is an antiferromagnet in 40 of 65, gave a net moment to 25 of the 51 antiferromagnets, and gave moments to all 6 that have no magnetic order. Its competing phases and elements may have used any of our builds. Put on one zero, their energies agreed within 0.13 meV per atom in nine of ten, but about one magnetic run in fifty ended in another state."}, "notes": ["The moments are spins alone, and a site's is that within a sphere whose radius is about 0.4 of its atom's shortest bond.", "The polarisation is averaged over about 0.1 eV.", "r²SCAN can make the volume of a compound of divalent Eu 5% too small. It also binds trivalent Eu too weakly, by about 0.6 eV for each Eu atom beyond its usual error, in our test against measurement.", "r²SCAN can choose the wrong magnetic order in a metal."], "caution": "Some of these results are doubtful; see the notes after them.", "values": {"magnetic_order": "ferromagnetic", "kind_of_order_is_decided_in_this_method": false, "net_moment_μB_per_formula_unit": 13.94, "magnetisation_T": 1.08, "site_moments_μB": {"Eu": 6.72, "Ge": -0.07}, "spin_polarisation_at_fermi_level_percent": 28, "list_of_orders": [{"order": "parallel spins", "energy_meV_per_magnetic_atom": 0}, {"order": "spins opposed in none of the Eu–Eu pairs at 3.97 Å, none at 4.35 Å and all at 5.44 Å", "energy_meV_per_magnetic_atom": 0.2}, {"order": "spins opposed in 1/4 of the Eu–Eu pairs at 3.97 Å, half at 4.35 Å and none at 5.44 Å", "energy_meV_per_magnetic_atom": 10.5}, {"order": "spins opposed in half of the Eu–Eu pairs at 3.97 Å, all at 4.35 Å and all at 5.44 Å", "energy_meV_per_magnetic_atom": 11.7}]}, "structure": {"cell": {"a": 4.351, "c": 15.887}, "sites": [["Eu", "4e", 0, 0, 0.1712], ["Sc", "4c", 0, 0.5, 0], ["Ge", "4e", 0, 0, 0.3777], ["O", "2a", 0, 0, 0]], "relaxed_in": "r²SCAN", "starting_structure": "a guess, made by putting other elements into another crystal's structure, and relaxing or resizing it with learned potentials"}, "ground_state": {"method": "r²SCAN", "program": "dft", "energy_above_hull_meV_per_atom": 0}, "notes_on_the_results": {"notes": ["By their coarse meshes of k-points, the list's energies can be several meV off.", "The magnetic order is undecided, since the lowest states are too close to rank with confidence. One of them has opposed spins and no net moment, and the values are for another. The pairs that O bridges at over 140° are Eu–O–Eu at 5.44 Å (180°).", "This is the lowest state found from nine collinear starts. The list's distances and energies, per Eu, are from rougher runs with fewer k-points, on the structure relaxed from parallel spins. With the full k-points, and relaxed only where that promised a gain, the best other state lies 0.7 meV per Eu higher. The list leaves out further states, from +13.1 up.", "r²SCAN puts europium's filled 4f states too high, which often closes a gap, and then makes its magnetic order and spin polarisation unreliable. In that functional the crystal's electrons nearly fill whole bands, so the real one may well be a semiconductor."]}}